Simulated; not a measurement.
{"formula": "Sc4OsHg3", "space_group": "P4/mmm", "property": "Bader charges", "method": {"name": "r²SCAN, with Bader's analysis of the density", "program": "our DFT code", "known_error": "In our tests on over 100 crystals, our DFT code's and VASP's mean charges of an element differed by 0.01 e in the median, and by about 0.3 e at most, in perchlorates, where our DFT code's match a calculation with all the electrons."}, "notes": ["Sites are numbered by element in the order of the structure's list, and are given only where an element's atoms differ by 0.05 e or more.", "A Bader charge is not an oxidation state: in a salt it's usually smaller, and in an alloy it also counts how the atoms share the space.", "Our own script averages the atoms' charges, and gives any maximum of the density on a bond between two like atoms of a non-metal or metalloid to those atoms.", "Electrons between the atoms, as in an electride, count as an atom's unless the density has a maximum there.", "The values leave out spin–orbit coupling."], "values": {"mean_charges_e": {"Sc": 1.55, "Os": -1.97, "Hg": -1.41}, "charges_of_unlike_sites_e": {"Hg1": -1.54, "Hg2": -1.34}, "mean_basin_volumes_Å3": {"Sc": 11.4, "Os": 26.8, "Hg": 29.3}}, "structure": {"cell": {"a": 3.326, "c": 14.505}, "sites": [["Sc", "2g", 0, 0, 0.104], ["Sc", "2g", 0, 0, 0.3678], ["Os", "1c", 0.5, 0.5, 0], ["Hg", "1d", 0.5, 0.5, 0.5], ["Hg", "2h", 0.5, 0.5, 0.2374]], "relaxed_in": "r²SCAN", "starting_structure": "a calculated one from the Alexandria database"}, "ground_state": {"method": "r²SCAN", "program": "our DFT code", "energy_above_hull_meV_per_atom": 6, "magnetic_order": "none"}, "run_times": {"this_property": ["Our DFT code, r²SCAN single point with Bader charges (8 atoms, 576 k-points): 13 s on 4 vCPUs (AMD EPYC)."]}}